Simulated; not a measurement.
{"formula": "Sc2ZrRu3", "space_group": "P-3m1", "property": "Mössbauer parameters", "of": {"nucleus": "99Ru"}, "method": {"name": "r²SCAN", "program": "dft", "known_error": "In our tests its isomer shifts missed 11 measured ones by 0.06 mm/s on average, of a range of 1.9."}, "notes": ["The parameters are for atoms at rest. Velocities are for the γ ray of 89.4 keV. The coupling is eQVzz, for the excited level's tabulated quadrupole moment Q of +231 mb (Stone, IAEA, INDC(NDS)-0833, 2021). A site's number counts its element's sites in the structure's order.", "The isomer shift is against Ru metal, from the density at the nucleus by a straight line that is fitted to the measured shifts of 11 sites. Four of those are complex ions, which we calculated in salts of our own choice. We haven't compared this nucleus's calculated couplings with measured ones."], "caution": "The crystal's structure or ground state is in some doubt; see the notes after the results.", "values": {"sites": {"Ru1": {"isomer_shift_mm_per_s": -0.1, "quadrupole_coupling_mm_per_s": 0.14, "Vzz_1e21_V_per_m2": 1.78, "asymmetry": 0, "Vzz_axis": "along c (towards a neighbouring Zr)"}, "Ru2": {"isomer_shift_mm_per_s": -0.09, "quadrupole_coupling_mm_per_s": -0.06, "Vzz_1e21_V_per_m2": -0.78, "asymmetry": 0, "Vzz_axis": "along c (towards a neighbouring Sc)"}}, "mean_isomer_shift_mm_per_s": -0.09}, "structure": {"cell": {"a": 4.543, "c": 5.564}, "sites": [["Sc", "2d", "1/3", "2/3", 0.3386], ["Zr", "1a", 0, 0, 0], ["Ru", "1b", 0, 0, 0.5], ["Ru", "2d", "1/3", "2/3", 0.837]], "relaxed_in": "r²SCAN", "starting_structure": "a guess, made by putting other elements into another crystal's structure, and relaxing or resizing it with learned potentials"}, "ground_state": {"method": "r²SCAN", "program": "dft", "energy_above_hull_meV_per_atom": 0, "magnetic_order": "none"}, "notes_on_the_results": {"notes": ["By Löwdin's projections, Ru1's d orbitals hold 7.57 electrons, and dxy + dx²−y² − (dxz + dyz)/2 − dz² is +0.07, with z along the axis of Vzz; Ru2's d orbitals hold 7.54 electrons, and dxy + dx²−y² − (dxz + dyz)/2 − dz² is −0.04, with z along the axis of Vzz. These counts move charge from anions to cations, so they compare only between sites with like neighbours, and to about 0.03 electron. A positive imbalance makes Vzz more positive, but uneven p orbitals, which aren't counted, often outweigh it.", "The remaining notes are on the crystal's structure and ground state.", "Learned potentials relaxed some other structures of this formula and put them higher, and DFT didn't calculate them, so one may still be lower."]}, "run_times": {"this_property": ["r²SCAN single point with electric field gradients (6 atoms, 3,888 k-points): 9 s on 16 vCPUs (AMD EPYC).", "r²SCAN single point with electric field gradients (6 atoms, 2,304 k-points): 22 s on 4 vCPUs (AMD EPYC).", "r²SCAN single point (6 atoms, 972 k-points): 15 s on 4 vCPUs (AMD EPYC).", "Together these used 4.9 vCPU-minutes."]}}